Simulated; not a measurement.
{"formula": "HgAl2Br8", "space_group": "C2/m", "property": "refractive index and optical absorption", "method": {"name": "r²SCAN+rVV10 by independent particles, moved to HSE06's gap, without excitons, local fields, phonons or spin–orbit coupling", "program": "dft", "known_error": "In our tests on 54 crystals with direct gaps over 1.2 eV, it missed the refractive index measured below the gap by 3% on average, while Abbe numbers were about a quarter too high, and absorption near the edge was often only half the measured."}, "notes": ["Local fields would lower the index and the absorption most for light polarised perpendicular to its chains. If p, d or f levels of Hg form a band edge, spin–orbit coupling mixes them, which can brighten a weak or forbidden transition, though not one that parity forbids, and can shrink the spread between polarisations.", "The onsets share the error of HSE06's gap. In our tests on 150 semiconductors to which it gave 1 to 4 eV, HSE06 missed the measured gap by 0.3 eV on average, and was up to about 1 eV too narrow in ionic ones.", "The remaining notes are on the crystal's structure and ground state.", "The gap of a halide in r²SCAN+rVV10 is typically 25 to 35% too narrow, by our tests."], "caution": "The crystal's structure or ground state is in some doubt; see the notes after the results.", "values": {"refractive_index_at_long_wavelengths": 1.89, "electronic_permittivity": 3.58, "refractive_index_at_589_nm": 1.96, "refractive_index_at_589_nm_by_polarisation": {"along b": 1.91, "at 39° from a": 1.97, "at 36° from c": 1.99}, "birefringence_at_long_wavelengths": 0.073, "birefringence_at_589_nm": 0.083, "abbe_number": 18, "onset_of_direct_absorption_at_1_per_μm_eV": 3.4, "onset_above_band_gap_eV": 0.22, "onset_of_direct_absorption_at_10_per_μm_eV": 3.66, "direct_absorption_at_589_nm_per_μm": 0, "efficiency_of_an_ideal_solar_cell_0.5_μm_thick_by_direct_absorption_percent": 1.7}, "structure": {"cell": {"a": 13.644, "b": 7.986, "c": 6.417, "beta": 93.34}, "sites": [["Hg", "2a", 0, 0, 0], ["Al", "4i", 0.1798, 0, 0.6273], ["Br", "4i", 0.1792, 0, 0.266], ["Br", "4i", 0.3385, 0, 0.7516], ["Br", "8j", 0.091, 0.2299, 0.7462]], "relaxed_in": "r²SCAN+rVV10", "starting_structure": "a calculated one from the Open Quantum Materials Database"}, "ground_state": {"method": "r²SCAN+rVV10", "program": "dft", "energy_above_hull_meV_per_atom": 12, "magnetic_order": "none"}, "notes_on_the_results": {"notes": ["Every transition is moved up by 0.75 eV, which makes the least direct gap 3.18 eV, as in HSE06. That is also its band gap.", "The transition across r²SCAN+rVV10's least direct gap, at Γ, is forbidden or nearly so: its Kane energy 2|p|²/m is under 0.01 eV. The first transition at that point whose mean Kane energy is 1 eV or more lies 0.33 eV higher.", "Some polarisation reaches 1 per μm at 3.37 eV, and at 3.53 eV all of them do, a spread of 0.17 eV. The first polarisation lies along b and the last at 11° from a, 90° apart.", "Up to 10 eV, the mean ε₂, smoothed by 0.1 eV, has peaks of 1.7 at 4.1 eV, 1.5 at 5.2 eV and 5.7 at 9.3 eV.", "Sunlight (AM1.5G) offers 1.1 mA/cm² above the band gap of 3.18 eV, of which a film 500 nm thick on a mirror, with no reflection at its front, absorbs 0.6. With only the radiative loss of a perfect absorber with that gap, a film's efficiency would be 1.7%.", "The remaining notes are on the crystal's structure and ground state.", "The crystal's relaxation moved far from the starting structure.", "Another structure of this formula, one built by analogy with a form of CdAl₂Cl₈, in space group Pc, lies 8 meV per atom below the crystal."]}, "run_times": {"this_property": ["HSE06 single point with band energies (11 atoms, 36 k-points, bands at 4 k-points): 16 s on 16 vCPUs (AMD EPYC).", "r²SCAN+rVV10 single point with independent-particle optics (11 atoms, 48 k-points, 12-point k-mesh for the optics, 102 bands, k·p interpolation between the k-points): 54 s on 4 vCPUs (Intel Xeon).", "r²SCAN+rVV10 single point with independent-particle optics (11 atoms, 48 k-points, 1 k-point for the optics, 22 empty bands): 33 s on 4 vCPUs (Intel Xeon).", "Together these used 10 vCPU-minutes."]}}